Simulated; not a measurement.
{"formula": "K4P2S6·4H2O", "space_group": "P2_1/c", "property": "refractive index and optical absorption", "method": {"name": "r²SCAN by independent particles, moved to HSE06's gap, without excitons, local fields, phonons or spin–orbit coupling", "program": "dft", "known_error": "In our tests on 54 crystals with direct gaps over 1.2 eV, it missed the refractive index measured below the gap by 3% on average, while Abbe numbers were about a quarter too high, and absorption near the edge was often only half the measured."}, "notes": ["Coordinates of k are in the reciprocal axes of the conventional cell.", "The remaining notes are on the crystal's structure and ground state.", "The gap in r²SCAN is typically 20 to 30% too narrow, by our tests."], "values": {"refractive_index_at_long_wavelengths": 1.87, "electronic_permittivity": 3.49, "refractive_index_at_589_nm": 1.92, "refractive_index_at_589_nm_by_polarisation": {"nearly perpendicular to the ab plane": 1.87, "along b": 1.94, "at 7° from a": 1.95}, "birefringence_at_long_wavelengths": 0.073, "birefringence_at_589_nm": 0.079, "abbe_number": 23, "onset_of_direct_absorption_at_1_per_μm_eV": 4.33, "onset_above_band_gap_eV": 0.28, "onset_of_direct_absorption_at_10_per_μm_eV": 4.66, "direct_absorption_at_589_nm_per_μm": 0, "efficiency_of_an_ideal_solar_cell_0.5_μm_thick_by_direct_absorption_percent": 0.0}, "structure": {"cell": {"a": 7.919, "b": 11.332, "c": 11.64, "beta": 129.11}, "sites": [["K", "4e", -0.0002, 0.2255, 0.4003], ["K", "4e", 0.4806, 0.6514, 0.5303], ["H", "4e", 0.087, 0.004, 0.9153], ["H", "4e", 0.1351, 0.0128, 0.71], ["H", "4e", 0.2312, 0.0536, 0.0765], ["H", "4e", 0.3289, 0.5132, 0.2129], ["P", "4e", 0.3583, 0.5348, 0.8865], ["O", "4e", 0.2165, 0.0517, 0.9865], ["O", "4e", 0.2669, 0.5359, 0.26], ["S", "4e", 0.1603, 0.6236, 0.9109], ["S", "4e", 0.2108, 0.1105, 0.2563], ["S", "4e", 0.4869, 0.6445, 0.8225]], "relaxed_in": "r²SCAN", "starting_structure": "a calculated one from the Materials Project"}, "ground_state": {"method": "r²SCAN", "program": "dft", "energy_above_hull_meV_per_atom": 7, "magnetic_order": "none"}, "notes_on_the_results": {"notes": ["Every transition is moved up by 0.74 eV, which makes the least direct gap 4.08 eV, as in HSE06. The band gap in HSE06 is 4.04 eV, and without phonons nothing is absorbed between the two.", "The transition across r²SCAN's least direct gap, at a point near k = (0.09, 0, −0.32), is weak: its Kane energy 2|p|²/m is 0.09 eV, as a mean over polarisations. The first transition at that point whose mean Kane energy is 1 eV or more lies 1.16 eV higher.", "Some polarisation reaches 1 per μm at 4.13 eV, and at 4.46 eV all of them do, a spread of 0.33 eV. The first polarisation lies nearly perpendicular to the bc plane and the last at 14° from c, 71° apart.", "Up to 11 eV, the mean ε₂, smoothed, has peaks of 3.8 at 5.7 eV and 6.1 at 9.1 eV.", "The onsets share the error of HSE06's gap. In our tests on crystals other than halides to which it gave 4 to 6 eV, HSE06 missed 14 measured band gaps by 0.4 eV on average, nearly always too narrow, and 28 edges of absorption by as much, either way."]}, "run_times": {"this_property": ["HSE06 single point with band energies (48 atoms, 8 k-points, bands at 6 k-points): 56 s on 32 vCPUs (AMD EPYC).", "r²SCAN single point with independent-particle optics, 2 runs (48 atoms, 24 k-points): 30 s (1 k-point for the optics, 80 empty bands) and 20 min (163 empty bands) on 16 vCPUs (AMD EPYC).", "Together these used 5.9 vCPU-hours."]}}